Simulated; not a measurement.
{"formula": "Ba2MgH6", "space_group": "P-3m1", "property": "surface energy and band edges", "of": {"face": "(0 1 -1 1)", "termination": "2 H, with H at 0.93 Å beneath it as cut"}, "method": {"name": "r²SCAN on a slab, with HSE06 for the band edges that are marked so", "program": "dft", "known_error": "In our tests on ten faces, ionisation energies were on average 0.4 eV off in HSE06 and 0.8 in r²SCAN, and up to 1.1 and 1.7 too low (MgO), and seven faces' affinities 0.3 and 0.4 eV off on average, and up to 0.9 and 1.2; the surface energy is untested."}, "notes": ["The band edges are the crystal's own, and leave out the face's states in the gap.", "The cut breaks 26.3 Ba–H (2.74 to 2.85 Å) bonds per nm², for the two new faces together.", "The slab is bare and stoichiometric. A learned potential (PET-OMat) chose its cut and starting positions, from which r²SCAN relaxed it, with its middle held. A reconstruction may have been missed.", "The remaining notes are on the crystal's structure and ground state.", "The gap in r²SCAN is typically 20 to 30% too narrow, by our tests."], "values": {"surface_energy_J_per_m2": 0.5, "ionisation_energy_eV": 5.04, "electron_affinity_eV": 1.61, "ionisation_energy_hse06_eV": 5.37, "electron_affinity_hse06_eV": 1.49, "gap_at_face_eV": 3.27, "filled_surface_states_above_valence_top_eV": 0.15, "tensile_surface_stress_averaged_over_directions_N_per_m": 0.2, "outer_atoms_move_out_from_slab_middle_A": {"H": -0.15}}, "structure": {"cell": {"a": 5.694, "c": 4.519}, "sites": [["Ba", "2d", "1/3", "2/3", 0.2672], ["Mg", "1a", 0, 0, 0], ["H", "6i", 0.171, 0.829, 0.7751]], "relaxed_in": "r²SCAN", "starting_structure": "a calculated one from the Materials Project", "slab": {"atoms": 54, "thickness_A": 20.0, "surface_cell": {"a": 5.69, "b": 7.27, "gamma": 113.1}}}, "ground_state": {"method": "r²SCAN", "program": "dft", "energy_above_hull_meV_per_atom": 0, "magnetic_order": "none"}, "run_times": {"this_property": ["The learned potential PET-OMat, first guess at the structure, which DFT may not use (9 atoms): 12 s on 4 vCPUs (AMD EPYC).", "The learned potential PET-OMat, screening and relaxations of candidate slabs, 3 runs (at most 128 atoms): from 32 s (1 face) to 5.7 min (12 faces) on 16 vCPUs (AMD EPYC), summing to 6.9 min.", "r²SCAN relaxation in a fixed cell (27 atoms, 9 k-points, cell with vacuum, 4 steps): 11 s on 4 vCPUs (Intel Xeon).", "r²SCAN relaxation in a fixed cell, 5 runs (cell with vacuum): from 9 s (45 atoms, 9 k-points, 3 steps) to 27 s (54 atoms, 9 k-points, 4 steps) on 16 vCPUs (Intel Xeon), summing to 68 s.", "r²SCAN single point, 9 runs: from 4 s (9 atoms, 96 k-points) to 16 s (45 atoms, 16 k-points, cell with vacuum) on 4 vCPUs (Intel Xeon), summing to 86 s.", "r²SCAN single point, 3 runs (cell with vacuum): from 9 s (36 atoms, 16 k-points) to 18 s (54 atoms, 16 k-points) on 16 vCPUs, summing to 40 s.", "r²SCAN single point with band energies, 3 runs (cell with vacuum): from 14 s (45 atoms, 16 k-points, bands at 12 k-points) to 68 s (54 atoms, 16 k-points, bands at 26 k-points) on 16 vCPUs (Intel Xeon), summing to 2.0 min.", "r²SCAN single point with band energies, 2 runs (9 atoms, bands at 1 k-point): 4 s (48 k-points) and 4 s (80 k-points) on 4 vCPUs (Intel Xeon).", "HSE06 single point with band energies (9 atoms, 48 k-points, bands at 3 k-points): 8 s on 16 vCPUs (AMD EPYC).", "HSE06 single point, 3 runs (9 k-points, cell with vacuum): from 16 s (27 atoms) to 45 s (36 atoms) on 16 vCPUs (Intel Xeon), summing to 84 s.", "Together these used 3.4 vCPU-hours.", "These runs were for 3 cuts of its faces together."]}}